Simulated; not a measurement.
{"series": "Al(C2H5)3I* + Cu* → Al(C2H5)2I* + Cu(C2H5)*, on the clean faces of conductors", "what_changes": "the face", "about": "These values are gathered from the members' own records, and the series may have further members that aren't given here. A pair of members is compared in the methods that have both. The methods disagree on it if two put it in opposite orders, each by more than any stated margin, and it's otherwise too close to tell if one is within that margin. Signs are counted likewise. A percentage is null where the mean size is within the margin. Agreement between methods doesn't show that they're right.", "quantities": [{"quantity": "the reaction's energy, in eV", "methods_and_checks": ["Plane-wave PAW DFT. rev-vdW-DF2 made the structures and vibrations, from starts that learned potentials proposed, and r²SCAN+rVV10, optB88-vdW and RPBE are single points on those structures. optB88-vdW is close kin to rev-vdW-DF2, so their agreement shows little, and RPBE has no dispersion, so it binds large fragments too weakly. A star marks what is adsorbed. Each fragment is alone in its cell on a clean face, where a film that grows is crowded and rough. Energies are electronic, with no zero-point energy unless they say so. Against 9 binding energies of H, O and small molecules on Ru, Rh and Ir, derived from measurements, the mean absolute error was 0.33 eV (29% of the mean size) in rev-vdW-DF2, 0.49 (43%) in r²SCAN+rVV10, 0.33 (29%) in optB88-vdW and 0.29 (25%) in RPBE. In rev-vdW-DF2, all of them were too strong. RPBE's error is mostly that of NH₃ and two alkanes, which it binds too weakly or not at all. In rev-vdW-DF2, 7 differences between them of over 0.2 eV (0.61 on average) were 25% off, and 100% had the right sign. So rev-vdW-DF2 missed our pass mark (0.2 eV and 25%, with differences under 50% off and 85% right in sign). Trends between faces are barely tested. No measured case had a halogen, a precursor or a large ligand, or was on Mo or a compound. In all 26 whole reactions that were checked against tabulated enthalpies (of metal halides, carbonyls and RuO₄), all four methods put the way from the gaseous precursor to the film too far uphill, by a mean 1.6 to 1.9 eV a molecule (47% to 57% of the mean size). Their spread doesn't show this error, and how it's shared among the steps is unknown."], "members": [{"member": "η₂-CuAl(001)", "rev-vdW-DF2": -0.84, "r²SCAN+rVV10": -1.06, "optB88-vdW": -0.71, "RPBE": -0.62}, {"member": "θ-CuAl₂(001)", "note": "Cu* moves distant atoms of the slab by up to 0.63 Å, so its energy may include a change of the face itself.", "rev-vdW-DF2": -0.34, "r²SCAN+rVV10": -0.28, "optB88-vdW": -0.23, "RPBE": -0.48}, {"member": "θ-CuAl₂(101)", "note": "Al(C2H5)2I* is 0.25 eV higher in rev-vdW-DF2 in the lowest pose found with no bond past the usual limit.", "rev-vdW-DF2": -0.54, "r²SCAN+rVV10": -0.82, "optB88-vdW": -0.45, "RPBE": -0.34}], "agreement": {"margin": 0.05, "all methods but RPBE": {"on_each_member's_sign": {"agree": 3, "disagree": 0}, "on_each_pair's_order": {"agree": 3, "disagree": 0}}, "all methods": {"on_each_member's_sign": {"agree": 3, "disagree": 0}, "on_each_pair's_order": {"agree": 2, "disagree": 1}}, "r²SCAN+rVV10 against rev-vdW-DF2": {"on_each_member's_sign": {"agree": 3, "disagree": 0}, "on_each_pair's_order": {"agree": 3, "disagree": 0}, "mean_difference": -0.147, "mean_absolute_difference_as_percent_of_the_mean_size": 32.6, "mean_absolute_difference_in_changes_between_members_as_percent_of_their_mean_size": 68.0}, "optB88-vdW against rev-vdW-DF2": {"on_each_member's_sign": {"agree": 3, "disagree": 0}, "on_each_pair's_order": {"agree": 3, "disagree": 0}, "mean_difference": 0.11, "mean_absolute_difference_as_percent_of_the_mean_size": 19.2, "mean_absolute_difference_in_changes_between_members_as_percent_of_their_mean_size": 8.0}, "RPBE against rev-vdW-DF2": {"on_each_member's_sign": {"agree": 3, "disagree": 0}, "on_each_pair's_order": {"agree": 2, "disagree": 1}, "mean_difference": 0.0933, "mean_absolute_difference_as_percent_of_the_mean_size": 32.6, "mean_absolute_difference_in_changes_between_members_as_percent_of_their_mean_size": 72.0}}}, {"quantity": "the barrier, as the rise from the reactants to the highest of them, the top and the products, in eV", "methods_and_checks": ["Plane-wave PAW DFT. rev-vdW-DF2 made the structures and vibrations, from starts that learned potentials proposed, and r²SCAN+rVV10, optB88-vdW and RPBE are single points on those structures. optB88-vdW is close kin to rev-vdW-DF2, so their agreement shows little, and RPBE has no dispersion, so it binds large fragments too weakly. A star marks what is adsorbed. Each fragment is alone in its cell on a clean face, where a film that grows is crowded and rough. Energies are electronic, with no zero-point energy unless they say so. Against 15 barriers of small molecules on Ru, Rh, Ir and NiAl, derived from measurements (three are those of functionals that match molecular beams, one of them RPBE), the mean absolute error was 0.41 eV (46% of the mean size) in rev-vdW-DF2, 0.50 (55%) in r²SCAN+rVV10, 0.35 (39%) in optB88-vdW and 0.16 (18%) in RPBE. On average rev-vdW-DF2 put the 7 from the gas 0.56 eV (77%) too low, the 5 splittings on the surface 0.29 eV (31%) too low and the 3 recombinations 0.28 eV (22%) too high. In rev-vdW-DF2, 29 differences between them of over 0.2 eV (0.87 on average) were 58% off, and 86% had the right sign. So rev-vdW-DF2 missed our pass mark (0.2 eV and 25%, with differences under 50% off and 85% right in sign). RPBE met it. Trends between faces are barely tested. No measured case had a halogen, a precursor or a large ligand, or was on Mo or a silicide. In all 26 whole reactions that were checked against tabulated enthalpies (of metal halides, carbonyls and RuO₄), all four methods put the way from the gaseous precursor to the film too far uphill, by a mean 1.6 to 1.9 eV a molecule (47% to 57% of the mean size). Their spread doesn't show this error, and how it's shared among the steps is unknown."], "members": [{"member": "η₂-CuAl(001)", "note": "On the lowest proposed path DFT couldn't converge this step's saddle, so the barrier is only an estimate, which may be too high or too low. ", "rev-vdW-DF2": 0.73, "r²SCAN+rVV10": 0.67, "optB88-vdW": 0.77, "RPBE": 0.77}, {"member": "θ-CuAl₂(001)", "note": "Further bonds part past its top. Cu* moves distant atoms of the slab by up to 0.63 Å, so its energy may include a change of the face itself. ", "r²SCAN+rVV10": 0.87, "optB88-vdW": 0.76, "RPBE": 0.63}, {"member": "θ-CuAl₂(101)", "note": "On the lowest proposed path DFT couldn't converge this step's saddle, so the barrier is only an estimate, which may be too high or too low. Al(C2H5)2I* is 0.25 eV higher in rev-vdW-DF2 in the lowest pose found with no bond past the usual limit. ", "rev-vdW-DF2": 0.55, "r²SCAN+rVV10": 0.54, "optB88-vdW": 0.59, "RPBE": 0.66}]}]}